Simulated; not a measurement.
{"formula": "Zr3Te", "space_group": "P4/mmm", "property": "Bader charges", "method": {"name": "r²SCAN, with Bader's analysis of the density", "program": "our DFT code", "known_error": "In our tests on over 100 crystals, our DFT code's and VASP's mean charges of an element differed by 0.01 e in the median, and by about 0.3 e at most, in perchlorates, where our DFT code's match a calculation with all the electrons."}, "notes": ["Sites are numbered by element in the order of the structure's list, and are given only where an element's atoms differ by 0.05 e or more.", "A Bader charge is not an oxidation state: in a salt it's usually smaller, and in an alloy it also counts how the atoms share the space.", "Our own script averages the atoms' charges, and gives any maximum of the density on a bond between two like atoms of a non-metal or metalloid to those atoms.", "Electrons between the atoms, as in an electride, count as an atom's unless the density has a maximum there.", "The values leave out spin–orbit coupling."], "caution": "The crystal's structure or ground state is in some doubt; see the notes after the results.", "structure": {"cell": {"a": 3.743, "c": 6.436}, "sites": [["Zr", "1a", 0, 0, 0], ["Zr", "2h", 0.5, 0.5, 0.2573], ["Te", "1b", 0, 0, 0.5]], "relaxed_in": "r²SCAN", "starting_structure": "a calculated one from the Alexandria database"}, "values": {"mean_charges_e": {"Zr": 0.44, "Te": -1.33}, "charges_of_unlike_sites_e": {"Zr1": 0.38, "Zr2": 0.47}, "mean_basin_volumes_Å3": {"Zr": 20.4, "Te": 28.9}}, "ground_state": {"method": "r²SCAN", "program": "our DFT code", "energy_above_hull_meV_per_atom": 100, "magnetic_order": "none"}, "notes_on_the_results": {"notes": ["The remaining notes are on the crystal's structure and ground state.", "The crystal lies 100 meV per atom above another structure of this formula, one from the Materials Project in space group I-4."]}, "run_times": {"this_property": ["Our DFT code, r²SCAN single point with Bader charges (4 atoms, 2,268 k-points): 24 s on 4 vCPUs (AMD EPYC)."]}}